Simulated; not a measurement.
{"conductor": "Ir (fcc)", "boundary": "Σ33 (225)[1-10] symmetric tilt boundary", "disorientation_deg": 59.0, "series": ["The resistance of grain boundaries in Ir (fcc): symmetric tilt about [1-10]", "The resistance of the Σ33 (225)[1-10] symmetric tilt boundary in cubic conductors"], "method": "Landauer transmission at zero bias between two semi-infinite perfect crystals, from plane-wave PAW DFT in our DFT code, in r²SCAN, PBEsol, LAK (the meta-GGA of Lebeda, Aschebrock and Kümmel) and PBEsol+SOC (with spin–orbit coupling), all on one structure. The junction's potential comes from a slab of 146 atoms, with about 15 Å or more of each crystal, k-points that span 38 Å or more, a Gaussian smearing of 0.1 eV and no search for lower electronic states. The program then solved that slab again with Fermi–Dirac occupations at 300 K, on k-points that it chose for an error of 1% in the resistance (108 inequivalent ones in r²SCAN, where the table of runs counts the first run's). Each crystal's potential comes from a bulk run of its own. The plane waves fade out smoothly around 570 eV in r²SCAN, 330 eV in PBEsol, 570 eV in LAK and 330 eV in PBEsol+SOC. The conductance per area, G, is averaged over the electrons' energies at 300 K, with the atoms at rest, and is summed over 268 inequivalent k-points in r²SCAN, which the program refined. With G₁ and G₂ the perfect crystals' ballistic conductances, the specific resistance is 1/G − (1/G₁ + 1/G₂)/2, a formula that takes the arriving electrons' directions to be randomised. 1 fΩ m² is 10⁻¹⁵ Ω m².", "structure_found_by": "The clean boundary is flat, ordered and at 0 K. 1,830 trials on interatomic potentials, ranked by the learned potential PET-MAD, proposed its forms. r²SCAN relaxed the best in a periodic bicrystal, whose boundaries are about 13 Å apart, and this is the lowest that ended soundly, or the simplest that ties with it. It was then set between two perfect crystals at r²SCAN's lattice, which were held at the offset of that bicrystal's grains, and r²SCAN relaxed the 19 Å between them again, in a slab with about 7 Å or more of each.", "tests": "On 15 ordered grain boundaries in 11 conductors, 25 Å of each crystal in the slab changed the resistance by at most 0.5%. Relaxing a region about 10 Å thicker around each of those boundaries changed its resistance by at most 2%. As a second code, SIESTA with TBtrans repeated 200 of our smaller ordered boundaries in PBEsol, on the same structures and by the same formula. Of those, 95 had a guest, and 183 were drawn at random. It gave no result on 2 more. Our DFT code's whole resistance differed from SIESTA's by a median 1.3%, and by at most 20%.", "lab_check": "This method missed its lab check. As a share of what measured polycrystals show for each boundary crossed, which is itself uncertain by up to twofold, the median resistance of clean coincidence boundaries was about 90% in Al, 20% in Cu and 20% in Ni. Against less certain measurements it was about 50% in Au and 80% in Mo. Aluminium's coherent twin resisted 9 times as much as in its one measurement, in each of two programs. Earlier studies by this method missed too, as real boundaries in bulk metals resisted more than the calculated ones.", "doubts": ["Some of these results are doubtful; see the notes after them."], "results": {"r²SCAN": {"specific_resistance_fOhm_m2": 0.592, "conductance_per_fOhm_m2": 0.921, "perfect_crystal's_ballistic_conductance_per_fOhm_m2": 2.03, "percent_of_channels_reflected": 54.5, "program's_estimate_of_the_k_sum's_error_in_the_conductance_percent": 0.8}, "PBEsol": {"specific_resistance_fOhm_m2": 0.578, "conductance_per_fOhm_m2": 0.9358, "perfect_crystal's_ballistic_conductance_per_fOhm_m2": 2.04, "percent_of_channels_reflected": 54.1, "program's_estimate_of_the_k_sum's_error_in_the_conductance_percent": 0.7}, "LAK": {"specific_resistance_fOhm_m2": 0.624, "conductance_per_fOhm_m2": 0.8882, "perfect_crystal's_ballistic_conductance_per_fOhm_m2": 1.99, "percent_of_channels_reflected": 55.4, "program's_estimate_of_the_k_sum's_error_in_the_conductance_percent": 0.8}, "PBEsol+SOC": {"specific_resistance_fOhm_m2": 0.624, "conductance_per_fOhm_m2": 0.8755, "perfect_crystal's_ballistic_conductance_per_fOhm_m2": 1.93, "percent_of_channels_reflected": 54.6, "program's_estimate_of_the_k_sum's_error_in_the_conductance_percent": 0.8}}, "range_across_methods_as_percent_of_their_mean": 7.6, "resistivity_that_one_such_boundary_across_a_line_every_10_nm_would_add_uOhm_cm": {"r²SCAN": 5.92, "PBEsol": 5.78, "LAK": 6.24, "PBEsol+SOC": 6.24}, "copper_calculated_likewise": {"boundary": "Σ33 (225)[1-10] symmetric tilt boundary", "specific_resistance_fOhm_m2": {"r²SCAN": 0.0874, "PBEsol": 0.0869, "LAK": 0.0902}, "this_boundary's_over_that": {"r²SCAN": 6.8, "PBEsol": 6.7, "LAK": 6.9}}, "the_boundary": {"about": "In r²SCAN, for the clean boundary in the periodic bicrystal. A bond joins atoms within 3.28 Å. An atom is disturbed if its neighbours lie, as a root mean square, over a tenth of the shortest bond from their places in either grain.", "lattice_constants_A": [3.845, 3.845, 3.845], "energy_J_m2": 1.268, "excess_volume_A3_per_A2": 0.24, "repeat's_area_A2": 42.5, "the_boundary's_plane_is": "a glide plane", "disturbed_atoms_per_nm2": 33.0, "net_bonds_missing_per_nm2": 23.5, "shortest_distances_A": {"bicrystal": {"Ir–Ir": 2.49}, "bulk": {"Ir–Ir": 2.72}}}, "its_electrons": {"method": "r²SCAN", "percent_reflected_at_0.15_eV_below_the_Fermi_level_at_it_and_0.15_eV_above": [55, 54, 54], "least_and_most_Bader_charge_e": {"between_the_crystals": {"Ir": [-0.03, 0.04]}, "in_the_lower_crystal": {"Ir": 0.0}}}, "structure": {"repeat_in_the_plane_A": [[2.7188, 0.0, 0.0], [0.0, 15.6184, 0.0]], "lower_crystal": {"fills_the_heights_below_A": 3.467, "vectors_A": [[-2.7188, 0.0, 0.0], [0.0, -15.6184, 0.0], [1.3594, 4.4962, 0.3347]], "atoms_A": [["Ir", 2.039, 1.656, 6.312]]}, "atoms_between_A": [["Ir", 2.039, 12.537, 3.629], ["Ir", 0.68, 1.416, 3.984], ["Ir", 2.039, 5.909, 4.309], ["Ir", 0.68, 10.408, 4.631], ["Ir", 2.039, 14.915, 4.986], ["Ir", 0.68, 3.779, 5.311], ["Ir", 2.039, 8.274, 5.642], ["Ir", 0.68, 12.779, 5.961], ["Ir", 2.039, 1.665, 6.34], ["Ir", 0.68, 6.142, 6.65], ["Ir", 2.039, 10.643, 6.96], ["Ir", 0.68, 15.156, 7.336], ["Ir", 2.039, 4.019, 7.667], ["Ir", 0.68, 8.512, 7.974], ["Ir", 2.039, 13.016, 8.272], ["Ir", 0.68, 1.886, 8.722], ["Ir", 2.039, 6.384, 8.98], ["Ir", 0.68, 10.892, 9.285], ["Ir", 2.039, 15.391, 9.677], ["Ir", 0.68, 4.252, 10.017], ["Ir", 2.039, 8.781, 10.298], ["Ir", 0.68, 13.237, 10.594], ["Ir", 2.039, 2.13, 11.073], ["Ir", 0.68, 6.71, 11.349], ["Ir", 2.039, 11.118, 11.57], ["Ir", 2.039, 4.617, 12.239], ["Ir", 2.039, 14.764, 12.281], ["Ir", 0.68, 9.087, 12.704], ["Ir", 0.68, 1.277, 13.213], ["Ir", 2.039, 6.955, 13.636], ["Ir", 2.039, 12.426, 13.679], ["Ir", 2.039, 3.309, 14.348], ["Ir", 0.68, 14.519, 14.569], ["Ir", 2.039, 9.939, 14.845], ["Ir", 0.68, 5.427, 15.324], ["Ir", 2.039, 0.971, 15.62], ["Ir", 0.68, 12.061, 15.9], ["Ir", 2.039, 7.582, 16.24], ["Ir", 0.68, 3.083, 16.633], ["Ir", 2.039, 14.193, 16.938], ["Ir", 0.68, 9.695, 17.195], ["Ir", 2.039, 5.207, 17.645], ["Ir", 0.68, 0.702, 17.944], ["Ir", 2.039, 11.828, 18.251], ["Ir", 0.68, 7.347, 18.581], ["Ir", 2.039, 2.834, 18.958], ["Ir", 0.68, 13.951, 19.268], ["Ir", 2.039, 9.474, 19.577], ["Ir", 0.68, 4.969, 19.957], ["Ir", 2.039, 0.464, 20.276], ["Ir", 0.68, 11.588, 20.606], ["Ir", 2.039, 7.106, 20.932], ["Ir", 0.68, 2.599, 21.287], ["Ir", 2.039, 13.718, 21.608], ["Ir", 0.68, 9.225, 21.934], ["Ir", 2.039, 4.728, 22.289]], "upper_crystal": {"fills_the_heights_above_A": 22.45, "vectors_A": [[2.7188, 0.0, 0.0], [0.0, 15.6184, 0.0], [-1.3594, -4.4962, 0.3347]], "atoms_A": [["Ir", 0.68, 13.962, 19.271]]}}, "notes_on_the_results": {"doubts": ["In the transmission's longer slab r²SCAN leaves a force of 0.12 eV/Å on a relaxed atom."]}, "run_times": ["r²SCAN relaxation between two leads, in our DFT code (98 atoms): 17 s on one H200.", "r²SCAN transmission in our DFT code (146 atoms): 379 s on one H200.", "PBEsol transmission in our DFT code (146 atoms): 210 s on one H200.", "LAK transmission in our DFT code (146 atoms): 381 s on one H200.", "PBEsol+SOC transmission in our DFT code (146 atoms): 6,678 s on one H200."]}